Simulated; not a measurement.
{"formula": "NaCrS2", "space_group": "R-3m", "property": "effective masses", "method": {"name": "r²SCAN without spin–orbit coupling or phonons, as the bare bands' conductivity masses, averaged over each edge's carriers at 300 K", "program": "The DFT code and BoltzTraP2 26.3.1", "known_error": "We have no test on magnets or on bands as narrow as its holes', whose masses depend strongly on the functional, and whose real carriers often hop as small polarons."}, "notes": ["A carrier's mass is the harmonic mean over directions.", "The distance to the next band is the least at one k-point, among the states within 0.1 eV of the edge.", "A density-of-states mass is that of one band with both spins which would hold as many carriers.", "The moments are held in their order, which a real crystal may have lost at 300 K. Another order, even of nearly the same energy, can halve or double a heavy mass.", "Coordinates of k are in the reciprocal axes of the conventional cell.", "The remaining notes are on the crystal's structure and ground state.", "r²SCAN can choose the wrong magnetic order, or give one to a crystal that really has none."], "caution": "Some of these results are doubtful; see the notes after them.", "structure": {"cell": {"a": 3.578, "c": 19.336}, "sites": [["Na", "3a", 0, 0, 0], ["Cr", "3b", 0, 0, 0.5], ["S", "6c", 0, 0, 0.2336]], "relaxed_in": "r²SCAN", "starting_structure": "a measured one from the Crystallography Open Database"}, "values": {"electron_mass_mₑ": 0.76, "electron_masses_by_direction_mₑ": {"in the ab plane": 0.65, "along c": 1.2}, "electron_density_of_states_mass_mₑ": 2.4, "effective_density_of_conduction_states_at_300_K_per_cm3": 9.2e+19, "conduction_bottom_at": "near k = (0.24, 0.24, 0)", "distance_to_the_next_conduction_band_of_its_spin_eV": 0.71, "distance_to_the_conduction_bottom_of_the_other_spin_eV": 0.3, "hole_mass_mₑ": 4.4, "hole_masses_by_direction_mₑ": {"in the ab plane": 3.5, "along c": 8.5}, "hole_density_of_states_mass_mₑ": 9.6, "effective_density_of_valence_states_at_300_K_per_cm3": 7.5e+20, "valence_top_at": "near k = (0.08, 0.06, 1.44)", "distance_to_the_next_valence_band_of_its_spin_eV": 0.0, "distance_to_the_valence_top_of_the_other_spin_eV": 0.11}, "ground_state": {"method": "r²SCAN", "program": "dft", "energy_above_hull_meV_per_atom": 0, "magnetic_order": "ferromagnetic", "kind_of_order_is_decided_in_this_method": false}, "notes_on_the_results": {"notes": ["HSE06 puts the valence top at Γ, so the holes' masses may differ from these.", "The remaining notes are on the crystal's structure and ground state.", "The magnetic order is undecided, since the lowest states are too close to rank with confidence.", "The gap depends on the order: in r²SCAN and on the same k-points, another state, with opposed spins and no net moment, has a gap that is 0.19 eV wider.", "Without a U, the gap in r²SCAN of a compound with moments on an open d shell can be several times too narrow."]}, "run_times": {"this_property": ["r²SCAN single point with band energies, 6 runs (4 atoms, 578 k-points, spin-polarised): from 5 s (bands at 2 k-points) to 24 s (bands at 258 k-points) on 4 vCPUs, summing to 83 s.", "BoltzTraP2, band interpolation and Boltzmann transport (4 atoms, 7 bands, 614 irreducible k-points): 17 s on 4 vCPUs (AMD EPYC).", "Together these used 6.7 vCPU-minutes."]}}